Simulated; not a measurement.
{"formula": "Sc4CuZn", "space_group": "P4/mmm", "property": "a calculation that gave no result", "of": {"calculation": "magnetocrystalline anisotropy", "settings": {"functional": "r2SCAN", "self-consistent": false}}, "method": {"name": "magnetocrystalline anisotropy, for the crystal as relaxed in r²SCAN", "program": "dft"}, "notes": ["The remaining notes are on the crystal's structure and ground state.", "r²SCAN can give a metal moments that are too large, or that the real one lacks, and can choose the wrong order."], "caution": "The crystal's structure or ground state is in some doubt; see the notes after the results.", "structure": {"cell": {"a": 3.271, "c": 11.327}, "sites": [["Sc", "2g", 0, 0, 0.3471], ["Sc", "2h", 0.5, 0.5, 0.1411], ["Cu", "1a", 0, 0, 0], ["Zn", "1d", 0.5, 0.5, 0.5]], "relaxed_in": "r²SCAN", "starting_structure": "a calculated one from the Alexandria database"}, "ground_state": {"method": "r²SCAN", "program": "dft", "energy_above_hull_meV_per_atom": 59, "magnetic_order": "ferromagnetic", "kind_of_order_is_decided_in_this_method": false}, "notes_on_the_results": {"notes": ["The anisotropy is not settled, since the spins' response to spin–orbit coupling could not be solved.", "The remaining notes are on the crystal's structure and ground state.", "The magnetic order is undecided, since the lowest states are too close to rank with confidence."]}, "run_times": {"this_calculation": ["r²SCAN single point with force-theorem magnetic anisotropy, stopped by an error (6 atoms, 432 k-points, spin-polarised): 24 s on 16 vCPUs (AMD EPYC)."]}}